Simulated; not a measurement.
{"material": "amorphous Hf₆₃Ta₃₇ oxide", "family": "amorphous high-κ oxides", "design": {"base": "Hf", "second": "Ta", "second_percent": 37, "third": null, "third_percent": 0, "fourth": null, "fourth_percent": 0, "nitrogen": 0}, "nominal_atomic_percent": {"Hf": 19.78, "O": 68.6, "Ta": 11.62}, "method": "One cell of this glass, which learned potentials quenched from the melt and DFT then relaxed. One cell's values scatter about the glass's. Springs kept the hot anions from pairing. So fast a quench leaves more disorder than a real glass has, and the composition may really crystallise or unmix. VASP then calculated the cells in r²SCAN+rVV10 at one k-point, without spin. A cell counts as relaxed if no force is over 0.15 eV/Å. A learned potential proposes how the ions follow a strain or a field, and directions in which it slides are pinned. That can leave one cell's modulus a fifth too high. The moduli are Voigt's averages, an upper bound. Neighbours are counted within 1.32 times the cation's usual distance to its three nearest anions, and their means are over the cations. The mean bond length averages each kind of bond's median. The formation energy is from the elements' crystals and molecules, whose runs had their own cutoff and k-meshes, with no correction. The electrons' responses are plain r²SCAN's. The spectrum is of independent electrons on a finer mesh, with the empty bands raised by HSE06's shift. Tauc's line is fitted where α is 30,000 to 200,000 per cm, and no gap is given where it ends well below the cells' lowest transitions. The index is at 633 nm, from ε∞ in a finite field, with that spectrum's dispersion.", "check_against_measurements": {"summary": "Against measurements on dense films and bulk glasses of oxides and oxynitrides, this method's mean error, and its root-mean-square error in a change, were: density 1% low and 5% (45 cases); Young's modulus 18% low and 21% (29 cases); index 1% high and 3% (34 cases); dielectric constant κ 3% low and 37% (76 cases); Tauc gap 13% low and 23% (31 cases, and 1 with no value). Over amorphous materials of all sorts, they were 1% high and 2% for 50 bond lengths, and 1% high and 13% for 53 coordination numbers. No formation energy or thermal conductivity was compared.", "properties": {"density": {"bar": "met", "least_change_taken_as_resolved": "12%"}, "Young's modulus": {"bar": "missed, with an error in a change of 21% (23% among films), against a bar of 11% and 64% for predicting no change", "least_change_taken_as_resolved": "26%"}, "refractive index": {"bar": "missed, with an error in a change of 4.1% among films, against a bar of 3.5% and 19% for predicting no change", "least_change_taken_as_resolved": "7%"}, "dielectric constant κ": {"bar": "missed, with an error in a change of 37% (45% among films), against a bar of 15% and 90% for predicting no change", "least_change_taken_as_resolved": "57%"}, "Tauc gap": {"bar": "missed, with an error in a change of 23%, against a bar of 9% and 39% for predicting no change", "least_change_taken_as_resolved": "26%"}, "mean bond length": {"bar": "missed, with an error in a change of 2.7% among films, against a bar of 2% and 22% for predicting no change", "least_change_taken_as_resolved": "4%"}, "mean coordination number": {"bar": "missed, with an error in a change of 13% (15% among films), against a bar of 10% and 69% for predicting no change", "least_change_taken_as_resolved": "17%"}}}, "atoms_in_the_cell": {"Hf": 20, "O": 70, "Ta": 12}, "density_g_per_cm3": 8.747, "youngs_modulus_gpa": 106.248, "mean_coordination": 6.094, "mean_bond_length_angstrom": 2.056, "formation_energy_ev_per_atom": -3.43, "static_dielectric_constant": 18.583, "refractive_index": 2.094, "tauc_gap_ev": 4.899, "bulk_modulus_gpa": 88.051, "shear_modulus_gpa": 40.9, "electronic_dielectric_constant": 4.237, "hse06_gap_between_levels_at_gamma_ev": 4.777, "failures": [], "structure_from_the_learned_potential": {"cubic_cell_side_angstrom": 10.971, "positions_angstrom": {"Hf": [[9.385, 4.082, 5.123], [10.241, 2.457, 2.219], [1.472, 5.725, 5.055], [9.583, 1.231, 8.261], [4.895, 3.551, 0.313], [8.303, 1.063, 5.24], [5.92, 6.596, 10.196], [3.738, 6.114, 1.805], [0.365, 4.06, 7.696], [3.658, 3.369, 6.25], [9.441, 6.752, 7.821], [1.853, 0.161, 1.851], [1.23, 7.999, 2.79], [3.575, 9.761, 9.017], [6.732, 4.582, 7.374], [6.305, 1.456, 8.459], [1.04, 7.823, 10.585], [3.074, 2.784, 3.388], [0.672, 0.931, 5.106], [8.809, 9.408, 9.869]], "O": [[1.815, 9.296, 9.6], [3.018, 4.393, 4.592], [1.796, 10.4, 5.907], [6.898, 8.462, 10.55], [3.63, 3.955, 1.866], [8.39, 5.421, 6.45], [7.624, 5.977, 8.902], [7.746, 2.992, 5.485], [8.94, 10.376, 3.904], [0.471, 4.052, 5.57], [0.073, 6.931, 1.283], [10.88, 0.762, 1.213], [4.608, 7.896, 9.241], [6.82, 10.745, 0.876], [6.214, 2.582, 1.639], [4.113, 7.491, 4.704], [8.686, 1.042, 2.037], [2.172, 0.94, 0.044], [2.521, 7.591, 1.069], [3.207, 0.69, 8.422], [0.182, 4.134, 1.461], [5.316, 7.398, 1.143], [5.495, 4.938, 5.757], [10.138, 0.517, 6.382], [5.081, 5.536, 8.408], [5.563, 10.434, 8.176], [10.109, 7.796, 9.531], [2.253, 3.24, 7.735], [8.86, 2.893, 0.241], [9.047, 4.025, 3.015], [6.732, 0.79, 4.032], [7.393, 7.318, 4.178], [0.294, 2.29, 9.096], [1.282, 2.054, 2.839], [3.673, 0.915, 2.588], [5.294, 5.725, 3.074], [7.748, 0.832, 7.191], [7.968, 8.612, 8.113], [9.832, 3.012, 7.044], [0.179, 6.031, 7.081], [2.058, 6.498, 9.332], [6.562, 4.655, 10.756], [9.976, 4.942, 9.101], [4.574, 2.143, 4.66], [1.397, 7.805, 4.96], [4.268, 5.518, 10.939], [9.09, 9.362, 0.855], [5.353, 9.728, 2.751], [2.056, 6.147, 3.09], [5.931, 7.538, 6.572], [10.113, 8.401, 3.194], [7.997, 0.707, 9.722], [10.478, 5.851, 3.991], [2.859, 5.592, 6.702], [8.772, 5.644, 0.707], [4.227, 9.994, 10.932], [0.766, 9.423, 1.303], [2.663, 9.426, 3.355], [9.584, 7.987, 6.13], [3.339, 3.163, 10.094], [5.344, 2.869, 7.391], [4.596, 10.168, 5.427], [2.261, 2.061, 5.369], [5.757, 1.892, 10.307], [10.178, 10.525, 9.038], [3.199, 8.384, 7.242], [7.633, 3.246, 8.694], [9.971, 2.043, 4.28], [7.483, 9.725, 5.6], [0.498, 10.708, 3.489]], "Ta": [[2.196, 1.905, 9.424], [5.656, 6.497, 4.687], [2.859, 9.041, 5.296], [9.922, 10.32, 2.186], [5.62, 9.282, 0.925], [6.535, 9.174, 7.082], [8.456, 4.477, 10.191], [8.794, 8.516, 4.594], [5.01, 0.286, 3.936], [10.107, 5.491, 2.093], [3.471, 6.64, 8.147], [7.365, 1.527, 0.651]]}}, "structure_relaxed_by_dft": {"cubic_cell_side_angstrom": 10.921, "positions_angstrom": {"Hf": [[9.365, 4.085, 5.096], [10.19, 2.468, 2.186], [1.473, 5.704, 5.029], [9.49, 1.278, 8.233], [4.867, 3.55, 0.319], [8.255, 1.069, 5.22], [5.921, 6.554, 10.142], [3.722, 6.08, 1.812], [0.401, 4.061, 7.662], [3.681, 3.363, 6.219], [9.409, 6.738, 7.774], [1.861, 0.162, 1.84], [1.241, 7.991, 2.773], [3.541, 9.702, 8.999], [6.775, 4.455, 7.265], [6.225, 1.384, 8.447], [1.037, 7.76, 10.52], [3.067, 2.77, 3.38], [0.659, 0.965, 5.071], [8.755, 9.377, 9.794]], "O": [[1.761, 9.257, 9.529], [3.029, 4.389, 4.557], [1.777, 10.383, 5.893], [6.866, 8.434, 10.491], [3.583, 3.957, 1.851], [8.371, 5.424, 6.39], [7.618, 5.912, 8.833], [7.677, 3.029, 5.558], [8.907, 10.337, 3.892], [0.496, 4.012, 5.525], [0.077, 6.912, 1.269], [10.841, 0.78, 1.204], [4.59, 7.85, 9.21], [6.751, 10.707, 0.917], [6.178, 2.601, 1.665], [4.074, 7.442, 4.627], [8.647, 1.041, 2.038], [2.167, 0.912, 0.026], [2.529, 7.574, 1.061], [3.263, 0.697, 8.395], [0.152, 4.158, 1.446], [5.331, 7.327, 1.151], [5.447, 4.887, 5.744], [10.068, 0.559, 6.349], [5.082, 5.472, 8.365], [5.525, 10.342, 8.185], [10.066, 7.771, 9.479], [2.275, 3.211, 7.702], [8.83, 2.87, 0.251], [8.975, 4.029, 2.997], [6.705, 0.805, 3.989], [7.361, 7.255, 4.155], [0.288, 2.289, 9.041], [1.261, 2.061, 2.854], [3.682, 0.927, 2.557], [5.308, 5.634, 3.04], [7.668, 0.806, 7.155], [7.917, 8.545, 8.055], [9.793, 3.038, 7.009], [0.19, 6.011, 7.006], [2.035, 6.419, 9.301], [6.54, 4.609, 10.675], [9.976, 4.934, 9.062], [4.571, 2.134, 4.652], [1.392, 7.785, 4.932], [4.253, 5.51, 10.879], [9.05, 9.314, 0.829], [5.342, 9.64, 2.783], [2.019, 6.124, 3.062], [5.864, 7.477, 6.531], [10.073, 8.365, 3.156], [7.916, 0.671, 9.692], [10.401, 5.841, 4.016], [2.835, 5.549, 6.674], [8.705, 5.647, 0.69], [4.166, 9.927, 0.003], [0.774, 9.394, 1.284], [2.667, 9.432, 3.358], [9.561, 7.987, 6.113], [3.283, 3.178, 10.08], [5.338, 2.82, 7.368], [4.607, 10.109, 5.446], [2.276, 2.053, 5.338], [5.71, 1.892, 10.285], [10.117, 10.512, 8.97], [3.191, 8.331, 7.216], [7.667, 3.165, 8.669], [9.888, 2.068, 4.259], [7.442, 9.669, 5.557], [0.49, 10.668, 3.47]], "Ta": [[2.191, 1.901, 9.367], [5.621, 6.439, 4.651], [2.841, 9.01, 5.308], [9.874, 10.282, 2.164], [5.589, 9.215, 0.939], [6.47, 9.121, 7.03], [8.44, 4.456, 10.124], [8.757, 8.471, 4.57], [4.987, 0.274, 3.923], [10.018, 5.512, 2.099], [3.483, 6.564, 8.132], [7.314, 1.532, 0.663]]}}, "run_times": ["melt and quench on the learned potential PET-MAD-S 1.6 (with VASP's single points, to correct its pressure), 3 runs (102 atoms): 7,140 to 12,522 s each on 4 vCPUs (AMD EPYC).", "r²SCAN+rVV10 relaxation in VASP, 6 runs (102 atoms): 361 to 688 s each on 16 vCPUs (AMD EPYC, Intel Xeon).", "r²SCAN response to a field in VASP, 4 runs (102 atoms): 1,152 to 4,706 s each on 16 vCPUs (AMD EPYC, Intel Xeon).", "r²SCAN+rVV10 force constants in VASP, 4 runs (102 atoms): 491 to 785 s each on 16 vCPUs (AMD EPYC, Intel Xeon).", "r²SCAN+rVV10 elastic constants in VASP, 6 runs (102 atoms): 1,075 to 1,514 s each on 16 vCPUs (AMD EPYC, Intel Xeon).", "HSE06 levels in VASP, 4 runs (102 atoms): 180 to 518 s each on 16 vCPUs (AMD EPYC, Intel Xeon).", "r²SCAN optical spectrum in VASP, 4 runs (102 atoms): 458 to 1,130 s each on 16 vCPUs (AMD EPYC, Intel Xeon).", "melt and quench on the learned potential PET-MAD-S 1.6, 3 runs (102 atoms): 5,418 to 5,987 s each on 4 vCPUs (Intel Xeon)."]}